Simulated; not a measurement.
{"formula": "AgInTe2", "space_group": "I-42d", "property": "relaxed structure and ground state", "method": {"name": "r²SCAN+D4", "program": "dft", "in_general": "The crystal is relaxed with density functional theory in a plane-wave PAW code, using r²SCAN+D4, with spin. That is r²SCAN, a meta-GGA functional, with the D4 correction for dispersion forces. DFT starts from a learned potential's guess (PET-MAD or PET-OMat) where that lies near the starting structure, and from the starting structure too where the guess goes far. A few collinear magnetic orders are tried wherever a moment survives, and the relaxation keeps the starting symmetry unless such an order lowers it. All this is at 0 K, for perfectly ordered crystals, without zero-point energy, spin–orbit coupling or a Hubbard U. D4 adds an attraction between pairs of atoms, whose strength goes by their elements, their numbers of neighbours and their estimated charges, and a term for triples. For many elements the pairs' strength can change abruptly with the number of neighbours, which put steps of up to 40 meV per atom in the energies of their measured crystals as we scaled the cells. Such steps turned up with Be, Na, Mg, K, Ca, Cr, Mn, Fe, Co, Ni, Rb, Sr, Tc, Ru, Pd, In, Sn, Cs, Ba, Eu, Re, Os, Tl and Pb, though seldom with some of them. Smaller ones, of up to about 7 meV per atom, also turned up with some of the other elements, most often Mo and W.", "caveats": ["Spin–orbit coupling, which is left out, may narrow or close this gap. In our tests on 257 tellurides, pooled over methods from PBE and r²SCAN to hybrids and G₀W₀, it took 0.2 eV off the gap in the median, and up to 0.6."]}, "notes": ["The dispersion term of r²SCAN+D4 can change abruptly with an atom's number of neighbours. As we scaled measured crystals' cells, this put steps of up to 8 meV per atom in the energies of some with In. We didn't check this crystal or its elements' references for such a step. One could make its cell and energy wrong."], "values": {"volume_Å3_per_atom": 33.65, "density_g_per_cm3": 5.9, "formation_energy_eV_per_atom": -0.35, "band_gap_eV": 0.58, "least_direct_gap_eV": 0.58, "magnetic_order": "none"}, "structure": {"cell": {"a": 6.494, "c": 12.765}, "sites": [["Ag", "4a", 0, 0, 0], ["In", "4b", 0, 0, 0.5], ["Te", "8d", 0.2466, 0.25, 0.125]], "relaxed_in": "r²SCAN+D4", "starting_structure": "a measured one from the Crystallography Open Database", "before_relaxation": {"space_group": "I-42d", "cell": {"a": 6.467, "c": 12.633}, "sites": [["Ag", "4a", 0, 0, 0], ["In", "4b", 0, 0, 0.5], ["Te", "8d", 0.2618, 0.25, 0.125]]}}, "measured": ["Measured at an unlisted temperature: a = 6.467 Å and c = 12.633 Å (Kasiviswanathan et al., Journal of Materials Science Letters, 1986; COD 1509412). The relaxed volume is 1.9% larger. In the measured cell, the relaxed fractional coordinates put every atom within 0.10 Å of its measured place."], "notes_on_the_results": {"notes": ["Relaxed AgInTe₂: space group I-42d, 8 atoms in the primitive cell, 33.65 Å³ per atom, 5.90 g/cm³", "Neighbours: Ag has 4 Te at 2.78 Å [AgTe₄ tetrahedron]. In has 4 Te at 2.81 Å [InTe₄ tetrahedron]. Te has 2 Ag at 2.78 Å and 2 In at 2.81 Å.", "Formation energy: −0.350 eV per atom, from fcc Ag (space group Fm-3m), fcc In (space group Fm-3m, not its usual form) and trigonal Te (space group P3_121).", "Magnetism: no moments survive from a start with parallel spins.", "Band gap (r²SCAN+D4): 0.58 eV, direct, at Γ. Spin–orbit coupling, which is left out, may narrow or close this gap. In our tests on 257 tellurides, pooled over methods from PBE and r²SCAN to hybrids and G₀W₀, it took 0.2 eV off the gap in the median, and up to 0.6."]}, "run_times": {"this_calculation": ["r²SCAN+D4 single point, 3 runs (8 atoms): from 10 s (128 k-points) to 20 s (32 k-points, spin-polarised) on 4 vCPUs (AMD EPYC), summing to 42 s.", "r²SCAN+D4 relaxation (8 atoms, 75 k-points, 5 steps): 36 s on 4 vCPUs (AMD EPYC).", "r²SCAN+D4 single point with band energies, 2 runs (8 atoms, 5×5×5 k-mesh): 12 s (bands at 3 k-points) and 30 s (bands at 61 k-points) on 4 vCPUs (AMD EPYC).", "Together these used 8.0 vCPU-minutes."]}}